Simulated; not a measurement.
{"formula": "C10H14BrN3O2", "space_group": "Cc", "property": "spin–orbit splittings at the band edges", "method": {"name": "r²SCAN with spin–orbit coupling", "program": "dft", "known_error": "In our tests on 11 semiconductors with no atom heavier than tellurium, r²SCAN's split-off energies were typically 5% under the measured ones (in Carrier and Wei, arXiv:cond-mat/0403409), while its gaps are usually too narrow, and its spin splittings have had only one test against measurement (Sakano et al., arXiv:1205.3005)."}, "notes": ["The bands, and so the gap, were made self-consistent with spin–orbit coupling, with no atom moved.", "Coordinates of k are in the reciprocal axes of the conventional cell.", "The remaining notes are on the crystal's structure and ground state.", "In a crystal of molecules, the gap in r²SCAN+rVV10 was typically 35 to 45% narrower than by G₀W₀ in our tests."], "structure": {"cell": {"a": 9.477, "b": 15.88, "c": 8.057, "beta": 108.61}, "sites": [["C", "4a", 0, 0.0003, 0], ["C", "4a", 0.004, 0.0881, 0.4954], ["C", "4a", 0.0653, 0.4957, 0.1953], ["C", "4a", 0.2841, 0.4944, 0.0933], ["C", "4a", 0.3474, 0.0772, 0.7991], ["C", "4a", 0.3535, 0.0104, 0.2911], ["C", "4a", 0.3916, 0.4584, 0.5478], ["C", "4a", 0.3967, 0.3682, 0.0394], ["C", "4a", 0.4535, 0.1234, 0.754], ["C", "4a", 0.4635, 0.0482, 0.2386], ["H", "4a", 0.0825, 0.0377, 0.9659], ["H", "4a", 0.0895, 0.1214, 0.4596], ["H", "4a", 0.1559, 0.2626, 0.7179], ["H", "4a", 0.1749, 0.4019, 0.6354], ["H", "4a", 0.1953, 0.2612, 0.5395], ["H", "4a", 0.211, 0.2152, 0.2687], ["H", "4a", 0.2073, 0.3779, 0.1199], ["H", "4a", 0.2638, 0.1092, 0.8414], ["H", "4a", 0.2746, 0.0499, 0.3274], ["H", "4a", 0.3635, 0.2236, 0.4152], ["H", "4a", 0.3879, 0.3903, 0.5514], ["H", "4a", 0.3888, 0.3003, 0.0397], ["H", "4a", 0.4542, 0.1917, 0.7584], ["H", "4a", 0.472, 0.1161, 0.2309], ["O", "4a", 0.1582, 0.2961, 0.6177], ["O", "4a", 0.2599, 0.2069, 0.3943], ["N", "4a", 0.0611, 0.4119, 0.2032], ["N", "4a", 0.1766, 0.4672, 0.6425], ["N", "4a", 0.2906, 0.4094, 0.0864], ["Br", "4a", 0.0991, 0.2206, 0.9699]], "relaxed_in": "r²SCAN+rVV10", "starting_structure": "a measured one from the Crystallography Open Database"}, "values": {"r²SCAN_gap_without_the_coupling_eV": 2.86, "r²SCAN_gap_with_the_coupling_eV": 2.86, "valence_top_at": "zone-boundary point k = (0, 1, 0)", "conduction_bottom_at": "near k = (0.5, 0, 0)", "valence_spin_splitting_meV": 0, "valence_spin_splitting_coefficient_α_eV_Å": "under 0.05", "conduction_spin_splitting_meV": 0, "conduction_spin_splitting_coefficient_α_eV_Å": "under 0.05"}, "ground_state": {"method": "r²SCAN+rVV10", "program": "dft", "energy_above_hull_meV_per_atom": 155, "magnetic_order": "none"}, "notes_on_the_results": {"notes": ["Without the coupling, neither edge is a threefold level that lies clear of the other bands, so no split-off energy is given.", "Spins at the valence edge: the band's two branches lie within 1 meV of each other. Near the zone-boundary point k = (0, 1, 0) they have no splitting that is linear in k, or one with a coefficient under 0.05 eV Å. The fit gives about 0.018, which is too small to be resolved here.", "Spins at the conduction edge: the band's two branches lie within 1 meV of each other. Near the zone-boundary point k = (0.5, 0.5, 0) they have no splitting that is linear in k, or one with a coefficient under 0.05 eV Å.", "The remaining notes are on the crystal's structure and ground state.", "Its volume ends 5% smaller than in the measured structure from which it began. The calculation leaves out thermal and zero-point expansion."]}, "run_times": {"this_property": ["r²SCAN single point, 2 runs (60 atoms): 8 s (3×3×3 k-mesh) and 17 s (80 k-points) on 16 vCPUs (AMD EPYC).", "r²SCAN single point with band energies, 2 runs (60 atoms, 3×3×3 k-mesh): 26 s (bands at 48 k-points) and 37 s (bands at 20 k-points) on 16 vCPUs.", "r²SCAN+SOC single point with band energies (60 atoms, 3×3×3 k-mesh, with a search for the band edges over many further k-points): 1.9 min on 16 vCPUs (AMD EPYC).", "Together these used 55 vCPU-minutes."]}}